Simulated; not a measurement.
{"formula": "MoRu5", "space_group": "Cm", "property": "electric field gradients and quadrupole couplings", "method": {"name": "r²SCAN", "program": "dft", "known_error": "In our tests on 74 crystals, 83 quadrupole couplings of various elements lay typically 10% from the measured ones, and within 25% four times in five, though small ones can be far off."}, "notes": ["The gradients are for atoms at rest. Vzz is the tensor's principal value of largest size. A coupling is the size of eQVzz/h, for the isotope's tabulated quadrupole moment Q (Stone, IAEA, INDC(NDS)-0833, 2021). A site's number counts its element's sites in the structure's order."], "structure": {"cell": {"a": 9.806, "b": 2.722, "c": 6.395, "beta": 103.61}, "sites": [["Mo", "2a", 0, 0, 0], ["Ru", "2a", 0.0546, 0, 0.6121], ["Ru", "2a", 0.3319, 0, 0.6672], ["Ru", "2a", 0.3874, 0, 0.2811], ["Ru", "2a", 0.668, 0, 0.3378], ["Ru", "2a", 0.7243, 0, 0.9467]], "relaxed_in": "r²SCAN", "starting_structure": "a calculated one from the Alexandria database"}, "values": {"sites": {"Mo": {"Vzz_1e21_V_per_m2": -2.47, "asymmetry": 0.71, "Vzz_axis": "at 42° to its shortest bond (to Ru)", "isotope": "95Mo", "quadrupole_coupling_size_MHz": 1.32, "highest_NQR_line_MHz": 0.365}, "Ru1": {"Vzz_1e21_V_per_m2": -2.25, "asymmetry": 0.48, "isotope": "101Ru", "quadrupole_coupling_size_MHz": 25.0, "highest_NQR_line_MHz": 7.21}, "Ru2": {"Vzz_1e21_V_per_m2": 1.89, "asymmetry": 0.68, "isotope": "101Ru", "quadrupole_coupling_size_MHz": 21.1, "highest_NQR_line_MHz": 5.88}, "Ru3": {"Vzz_1e21_V_per_m2": -1.33, "asymmetry": 0.27, "isotope": "101Ru", "quadrupole_coupling_size_MHz": 14.8, "highest_NQR_line_MHz": 4.36}, "Ru4": {"Vzz_1e21_V_per_m2": -0.97, "asymmetry": 0.79, "isotope": "101Ru", "quadrupole_coupling_size_MHz": 10.8, "highest_NQR_line_MHz": 2.96}, "Ru5": {"Vzz_1e21_V_per_m2": -1.87, "asymmetry": 0.05, "isotope": "101Ru", "quadrupole_coupling_size_MHz": 20.8, "highest_NQR_line_MHz": 6.23}}}, "ground_state": {"method": "r²SCAN", "program": "dft", "energy_above_hull_meV_per_atom": 29, "magnetic_order": "none"}, "notes_on_the_results": {"notes": ["By Löwdin's projections, Mo's d orbitals hold 5.19 electrons, and dxy + dx²−y² − (dxz + dyz)/2 − dz² is +0.02, with z along the axis of Vzz. These counts move charge from anions to cations, so they compare only between sites with like neighbours, and to about 0.03 electron. A positive imbalance makes Vzz more positive, but uneven p orbitals, which aren't counted, often outweigh it.", "At Ru1, Ru2, Ru3, Ru4 and Ru5, a coarser mesh of k-points may change the gradient by up to a quarter, or by 0.04 × 10²¹ V/m² where it is small."]}, "run_times": {"this_property": ["r²SCAN single point with electric field gradients, 2 runs (6 atoms): 25 s (2,450 k-points) and 63 s (5,400 k-points) on 16 vCPUs (AMD EPYC).", "r²SCAN single point (6 atoms, 1,152 k-points): 59 s on 4 vCPUs (AMD EPYC).", "Together these used 27 vCPU-minutes."]}}